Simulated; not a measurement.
{"material": "amorphous Sb₂₃Ge₁₀Si₁₀Te₅₇", "family": "chalcogenide glasses", "design": {"Ge": 10, "As": 0, "Sb": 23, "Si": 10, "Ga": 0, "chalcogens": {"Te": 100}}, "nominal_atomic_percent": {"Sb": 23, "Ge": 10, "Si": 10, "Te": 57.0}, "method": "A learned potential (a NEP fitted to r²SCAN-D3) cooled 16 melts of about 400 atoms from 1400 K at 0.5 K/ps in LAMMPS. The melts were cooled under 0.1 GPa, which was then released. The densities and neighbours are the potential's, at 300 K, over the 16 that stayed amorphous. The mean coordination counts an atom's neighbours, which lie within 1.18 times the sum of the covalent radii. The neighbours are counted in the same way. The rest are means over small cells, which the potential quenched faster. r²SCAN-D3 in the DFT code relaxed the atoms without spin, in a cell whose volume the potential had set, and HSE06 was run on the result. A gap lies between a cell's highest filled and lowest empty levels at Γ. The gap without tail states leaves about four orbitals per hundred atoms out of each band. The formation energy is from the elements' crystals, with no correction. The quench is many orders of magnitude faster than any real melt's, and the glass has no hydrogen or pores, so a deposited film may be denser or lighter. This composition may crystallise or unmix when it is really melted. In tests r²SCAN-D3 lowered the potential's resting cells by 20 to 75 meV/atom, so the potential's structures are approximate.", "check_against_measurements": {"summary": "This method's density was compared with 44 bulk chalcogenide glasses. It was 5% low on average and 12% low at worst, and a change between any two was off by 4.4% (root mean square). Between like glasses of one series it did no better than keeping the volume of an atom constant. The error follows the composition, for a reason that is unchecked. Ge–As–Se glasses with at most 25% Ge and at least 60% Se were 6 to 10% too light and GeS₂ 12%, while selenides with 33 to 40% Ge were within 2%, glasses with Ga within about 3%, and tellurides 0 to 5% too light. The number density is the same quantity over the known mean mass, so it has the same errors. No deposited film was compared, and nor was any gap, formation energy or coordination number.", "properties": {"density": {"bar": "met", "least_change_taken_as_resolved": "13%"}, "number density": {"bar": "met", "least_change_taken_as_resolved": "13%"}}}, "density_g_per_cm3": {"mean": 5.339, "standard_error": 0.009}, "atoms_per_nm3": {"mean": 29.014, "standard_error": 0.051}, "mean_coordination": {"mean": 2.908, "standard_error": 0.008}, "formation_energy_ev_per_atom": {"mean": 0.018, "standard_error": 0.002}, "r2scan_gap_ev": {"mean": 0.397, "standard_error": 0.065}, "r2scan_gap_without_tail_states_ev": {"mean": 1.1, "standard_error": 0.023}, "hse06_gap_ev": {"mean": 0.584, "standard_error": 0.088}, "hse06_gap_without_tail_states_ev": {"mean": 1.398, "standard_error": 0.028}, "each_glass_density_g_per_cm3": [5.362, 5.351, 5.293, 5.362, 5.327, 5.294, 5.316, 5.377, 5.359, 5.256, 5.39, 5.347, 5.353, 5.333, 5.311, 5.387], "neighbours": {"Ge": {"Ge": {"number": 0.228, "distance_angstrom": 2.565}, "Sb": {"number": 0.277, "distance_angstrom": 2.767}, "Si": {"number": 0.12, "distance_angstrom": 2.436}, "Te": {"number": 3.031, "distance_angstrom": 2.732}}, "Sb": {"Ge": {"number": 0.12, "distance_angstrom": 2.767}, "Sb": {"number": 0.428, "distance_angstrom": 2.968}, "Si": {"number": 0.074, "distance_angstrom": 2.646}, "Te": {"number": 2.896, "distance_angstrom": 2.957}}, "Si": {"Ge": {"number": 0.12, "distance_angstrom": 2.436}, "Sb": {"number": 0.17, "distance_angstrom": 2.646}, "Si": {"number": 0.4, "distance_angstrom": 2.361}, "Te": {"number": 3.311, "distance_angstrom": 2.546}}, "Te": {"Ge": {"number": 0.532, "distance_angstrom": 2.732}, "Sb": {"number": 1.169, "distance_angstrom": 2.957}, "Si": {"number": 0.581, "distance_angstrom": 2.546}, "Te": {"number": 0.057, "distance_angstrom": 2.998}}}, "small_cells": {"asked": 6, "relaxed": 6, "with_hse06": 6, "whose_relaxation_ended_early": 0, "with_crystalline_order": 0}, "run_times": ["a learned potential's quench at 0.5 K/ps in LAMMPS, 4 melts to a run, 4 runs (400 atoms): 5,565 to 5,622 s each on 4 vCPUs (AMD EPYC).", "a learned potential's quench of 6 small cells in LAMMPS (79 atoms): 208 s on 4 vCPUs (AMD EPYC).", "r²SCAN-D3 relaxation, 6 runs (79 atoms): 195 to 694 s each on 16 vCPUs (Intel Xeon).", "r²SCAN-D3 single point, 6 runs (79 atoms): 11 to 30 s each on 16 vCPUs (Intel Xeon).", "HSE06 single point, 6 runs (79 atoms): 41 to 89 s each on 16 vCPUs (Intel Xeon)."]}